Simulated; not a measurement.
{"formula": "Ni3SiB", "space_group": "C2/m", "property": "electric field gradients and quadrupole couplings", "method": {"name": "r²SCAN", "program": "our DFT code", "known_error": "In our tests on 74 crystals, 83 quadrupole couplings of various elements lay typically 10% from the measured ones, and within 25% four times in five, though small ones can be far off."}, "notes": ["The gradients are for atoms at rest. Vzz is the tensor's principal value of largest size. A coupling is the size of eQVzz/h, for the isotope's tabulated quadrupole moment Q (Stone, IAEA, INDC(NDS)-0833, 2021). A site's number counts its element's sites in the structure's order."], "caution": "Some of these results are doubtful; see the notes after them.", "values": {"sites": {"Ni1": {"Vzz_1e21_V_per_m2": -1.19, "asymmetry": 0.34, "isotope": "61Ni", "quadrupole_coupling_size_MHz": 4.66, "highest_NQR_line_MHz": 2.38}, "Ni2": {"Vzz_1e21_V_per_m2": 2.68, "asymmetry": 0.19, "isotope": "61Ni", "quadrupole_coupling_size_MHz": 10.5, "highest_NQR_line_MHz": 5.28}, "Ni3": {"Vzz_1e21_V_per_m2": -3.93, "asymmetry": 0.85, "isotope": "61Ni", "quadrupole_coupling_size_MHz": 15.4, "highest_NQR_line_MHz": 8.58}, "Si": {"Vzz_1e21_V_per_m2": -2.99, "asymmetry": 0.95}, "B": {"Vzz_1e21_V_per_m2": 0.28, "asymmetry": 0.28, "Vzz_axis": "at 58° to its shortest bond (to B)", "isotope": "11B", "quadrupole_coupling_size_MHz": 0.273, "highest_NQR_line_MHz": 0.138}}}, "structure": {"cell": {"a": 11.554, "b": 2.818, "c": 6.052, "beta": 95.5}, "sites": [["Ni", "4i", 0.0532, 0, 0.2063], ["Ni", "4i", 0.2543, 0, 0.8018], ["Ni", "4i", 0.3941, 0, 0.4473], ["Si", "4i", 0.4009, 0, 0.0806], ["B", "4i", 0.2089, 0, 0.4395]], "relaxed_in": "r²SCAN", "starting_structure": "a calculated one from the Alexandria database"}, "ground_state": {"method": "r²SCAN", "program": "our DFT code", "energy_above_hull_meV_per_atom": 65, "magnetic_order": "none"}, "notes_on_the_results": {"notes": ["By Löwdin's projections, B's p orbital along the axis of Vzz holds 0.95 electrons, and the two across it 0.94 each on average. These counts move charge from anions to cations, so they compare only between sites with like neighbours, and to about 0.03 electron. In our tests an imbalance of under 0.2 electron followed the gradient poorly.", "The gradient at Ni1, Ni2 and Ni3 is less sure than the known error says. In our repeats of gradients over 0.3 × 10²¹ V/m² that passed our other checks, our DFT code's and VASP's sizes differed by over a quarter at 17 of 48 sites of Ni and 12 of 44 of Ir, against 4% of all others.", "At Ni1, Ni2, Ni3 and Si, a coarser mesh of k-points may change the gradient by up to a quarter, or by 0.04 × 10²¹ V/m² where it is small.", "Where the asymmetry is near 1, Vzz's sign and axis say little."]}, "run_times": {"this_property": ["Our DFT code, r²SCAN single point with electric field gradients, 2 runs (10 atoms): 25 s (2,160 k-points) and 47 s (4,200 k-points) on 16 vCPUs (AMD EPYC).", "Our DFT code, r²SCAN single point (10 atoms, 1,000 k-points): 21 s on 16 vCPUs (AMD EPYC).", "Together these used 25 vCPU-minutes."]}}